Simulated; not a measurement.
{"formula": "ScHfFe4", "space_group": "F-43m", "property": "magnetic moments under pressure", "method": {"name": "r²SCAN, from cells of slightly less and more volume with the shape and atoms relaxed, at 0 K", "program": "dft", "known_error": "In our tests of r²SCAN on three strongly magnetic metals, the net moment's fall with pressure was within 12% of the measured one in two of them, but three times too small in YFe₂, and in 29 crystals whose d ln m/d ln V was 1 or more, another meta-GGA found no magnetic order in half, and typically differed by a factor of two in the rest."}, "notes": ["The values leave out spin–orbit coupling.", "The remaining notes are on the crystal's structure and ground state.", "r²SCAN can give a metal moments that are too large, or that the real one lacks, and can choose the wrong order."], "structure": {"cell": {"a": 7.032}, "sites": [["Sc", "4a", 0, 0, 0], ["Hf", "4c", 0.25, 0.25, 0.25], ["Fe", "16e", 0.6251, 0.6251, 0.6251]], "relaxed_in": "r²SCAN", "starting_structure": "a calculated one from the Alexandria database"}, "values": {"log_moment_slope_with_log_volume": 1.0, "hydrostatic_bulk_modulus_GPa": 140}, "ground_state": {"method": "r²SCAN", "program": "dft", "energy_above_hull_meV_per_atom": 0, "magnetic_order": "ferrimagnetic"}, "notes_on_the_results": {"notes": ["With 2% less and more volume (steps of 0.02 in ln V), and the shape and atoms relaxed, in the same magnetic order, the pressure changes by +2.89 and −2.70 GPa, which is a bulk modulus of 140 GPa.", "The integral of the spin density's size, which is 2.15 μB per atom, changes by −2.05% when squeezed and by +1.96% when stretched, so d ln m/d ln V is 1.00. The net moment changes by −0.068 and +0.052 μB per formula unit."]}, "run_times": {"this_property": ["r²SCAN relaxation in a fixed cell, 3 runs (6 atoms, 1,024 k-points, spin-polarised, 1 step): 9 s each on 16 vCPUs (AMD EPYC), summing to 27 s."]}}